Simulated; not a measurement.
{"material": "amorphous Al₀.₇Nb₀.₃O₁.₈ on 4H-SiC", "family": "amorphous insulators on GaN and silicon carbide", "design": {"channel": "4H-SiC", "host": "Al", "guest": "Nb", "share": 0.3, "nitrogen": 0}, "what": "one cell of amorphous Al₀.₇Nb₀.₃O₁.₈", "formula": "Al28Nb12O72", "method": "Quenched from the melt with the learned potential PET-MAD, which also gave the vibrations, and relaxed with its cell in r²SCAN (our DFT code). The gap with vibrations is from one snapshot, so its difference from the gap at rest is noisy. A gap is at Γ. It passes over one filled level for every 20 anions, and up to as many empty ones that are spread over fewer than ten atoms. Our DFT code is version 0.2.0, and VASP is version 6.6.1, in our patched build r10. PET-MAD gives forces in two ways, as the gradient of its energy and by a quicker direct prediction, which needn't agree with it. This cell was quenched with the gradient, and the glasses in the method's own check against measurements with the direct forces. The optical permittivity is from r²SCAN in VASP.", "check_against_measurements": {"summary": "Barriers for holes were compared with 18 photoemission values from three groups, mostly of simple oxides on GaN. A change of insulator within one group's values was 0.63 eV off, against 1.03 eV for predicting no change, but among the metal oxides alone it was hardly better than predicting no change. Barriers for electrons failed the same check (1.6 eV off, no better than no change), and oxynitrides, the interface's own dipole and the other properties are unchecked.", "properties": {"barrier for holes": {"bar": "missed, with an error in a change of 0.63 eV, where 0.5 was allowed and predicting no change gives 1.03", "least_change_taken_as_resolved": "0.65 eV"}}, "failed": {"barrier for electrons": "an error in a change of 1.63 eV, against a bar of 0.50 and 1.60 for predicting no change"}}, "known_limit": "Against 12 measured cases on GaN and SiC, ten of this method's conduction edges were within about 0.8 eV, as often high as low. MgO's was about 3 eV too low, and that of an oxide of Al and Ti 1.5 eV too high. So a change in the barrier for electrons between insulators was no better than predicting none.", "caveats": ["By our own rule, a cell is partly crystallised if its cations' strongest Bragg peak is over half a perfect crystal's. Glassy ones have 0.15 to 0.4 of it, and some lie between.", "The hybrid's gaps of these glasses can miss those of real films by about 2 eV either way. Silica's is 9.9 eV against a measured 8.9 (Afanas'ev and Stesmans, 2000), and MgO's barriers on GaN are 2.3 eV for holes and 0.1 for electrons, against a measured 1.2 and 2.8 (Supardan and colleagues, 2019)."], "quench_ps": 14.1, "partly_crystallised": false, "density_g_cm3": 3.279, "optical_permittivity_zz": 3.046, "gap_ev": {"r2scan": 3.889, "hse06": 5.041, "dielectric_dependent_pbe0": 6.584, "dielectric_dependent_pbe0_with_vibrations": 6.201}, "cations": {"Al": {"anions_around": 4.357, "median_bond_angstrom": 1.79}, "Nb": {"anions_around": 5.25, "median_bond_angstrom": 1.917}}, "largest_force_left_ev_angstrom": 0.024, "structure_from_learned_potential": {"lattice_angstrom": [[11.572, 0.0, 0.0], [0.0, 11.572, 0.0], [0.0, 0.0, 11.572]], "sites_fractional": [["O", 0.5583, 0.3134, 0.6589], ["O", 0.7468, 0.2868, 0.4022], ["O", 0.4664, 0.0786, 0.8784], ["Al", 0.1109, 0.9457, 0.6143], ["O", 0.877, 0.5657, 0.9662], ["Nb", 0.6351, 0.9973, 0.136], ["Al", 0.4907, 0.4075, 0.8726], ["O", 0.7486, 0.976, 0.5398], ["Nb", 0.7811, 0.334, 0.2372], ["O", 0.3342, 0.7363, 0.3878], ["O", 0.2573, 0.3536, 0.617], ["O", 0.2968, 0.5089, 0.3742], ["O", 0.3193, 0.8768, 0.7551], ["O", 0.5185, 0.7339, 0.8119], ["O", 0.0189, 0.3521, 0.9952], ["Nb", 0.8074, 0.6389, 0.6532], ["Al", 0.4473, 0.0594, 0.5915], ["Nb", 0.4914, 0.8877, 0.8413], ["O", 0.1119, 0.9496, 0.7693], ["Nb", 0.2497, 0.2408, 0.279], ["O", 0.1927, 0.3161, 0.1535], ["Al", 0.4048, 0.3358, 0.6803], ["Al", 0.6021, 0.1456, 0.8987], ["Al", 0.5899, 0.715, 0.235], ["O", 0.152, 0.9078, 0.3687], ["O", 0.9775, 0.9146, 0.5723], ["O", 0.8209, 0.8942, 0.3501], ["O", 0.2414, 0.6842, 0.7961], ["Al", 0.4733, 0.7621, 0.4595], ["O", 0.8162, 0.9786, 0.1158], ["O", 0.2347, 0.0805, 0.2839], ["O", 0.0871, 0.6804, 0.375], ["Al", 0.8388, 0.8438, 0.1942], ["O", 0.8168, 0.3564, 0.8126], ["O", 0.8227, 0.4499, 0.1378], ["O", 0.3583, 0.8449, 0.9614], ["Nb", 0.2109, 0.4735, 0.5024], ["O", 0.5688, 0.8679, 0.4274], ["Al", 0.1298, 0.427, 0.0752], ["O", 0.0547, 0.4774, 0.4634], ["O", 0.6548, 0.6061, 0.6636], ["Al", 0.2907, 0.7381, 0.6592], ["O", 0.8704, 0.6487, 0.255], ["O", 0.6776, 0.8312, 0.197], ["O", 0.5238, 0.3592, 0.4421], ["Nb", 0.995, 0.5653, 0.3152], ["Al", 0.91, 0.0951, 0.0908], ["Al", 0.5111, 0.6246, 0.7066], ["Al", 0.3869, 0.8385, 0.1145], ["O", 0.0374, 0.507, 0.7957], ["O", 0.6049, 0.9112, 0.9425], ["O", 0.6586, 0.6047, 0.1514], ["Nb", 0.0912, 0.0933, 0.8632], ["O", 0.3684, 0.164, 0.6743], ["Al", 0.8089, 0.6041, 0.1144], ["Al", 0.6636, 0.0437, 0.6435], ["O", 0.135, 0.9436, 0.9826], ["O", 0.3763, 0.3142, 0.8345], ["O", 0.6506, 0.0583, 0.2831], ["O", 0.0689, 0.7272, 0.913], ["O", 0.2459, 0.849, 0.1608], ["O", 0.4485, 0.4897, 0.224], ["O", 0.8483, 0.2135, 0.1653], ["O", 0.444, 0.714, 0.1788], ["Al", 0.1446, 0.5934, 0.8679], ["Al", 0.3549, 0.1658, 0.8303], ["O", 0.6028, 0.2989, 0.8766], ["O", 0.4808, 0.9526, 0.1412], ["O", 0.8918, 0.4211, 0.3471], ["O", 0.5351, 0.6523, 0.3672], ["O", 0.9549, 0.1149, 0.9446], ["Nb", 0.932, 0.4309, 0.8899], ["O", 0.4044, 0.2518, 0.2655], ["Al", 0.8615, 0.88, 0.4962], ["O", 0.0002, 0.2676, 0.545], ["Nb", 0.8778, 0.3566, 0.5085], ["O", 0.097, 0.1859, 0.7327], ["O", 0.5363, 0.9639, 0.687], ["Nb", 0.2074, 0.8432, 0.8796], ["O", 0.5801, 0.1244, 0.5391], ["O", 0.6189, 0.3619, 0.2003], ["O", 0.1982, 0.8247, 0.5716], ["O", 0.8449, 0.7486, 0.0592], ["Al", 0.1482, 0.224, 0.5843], ["O", 0.1966, 0.2805, 0.427], ["O", 0.1622, 0.0746, 0.543], ["Al", 0.4969, 0.3653, 0.2995], ["O", 0.07, 0.512, 0.1895], ["Al", 0.6204, 0.2746, 0.5174], ["O", 0.2331, 0.1394, 0.9161], ["O", 0.6492, 0.1244, 0.0386], ["O", 0.7594, 0.2868, 0.6046], ["O", 0.0436, 0.0767, 0.1605], ["O", 0.8587, 0.7135, 0.7873], ["Al", 0.5609, 0.492, 0.1205], ["Al", 0.9154, 0.7146, 0.9295], ["Al", 0.6901, 0.2875, 0.746], ["Al", 0.3952, 0.6143, 0.3007], ["O", 0.8666, 0.4967, 0.5963], ["Al", 0.1925, 0.7725, 0.4269], ["O", 0.4344, 0.7108, 0.602], ["O", 0.8223, 0.7356, 0.5326], ["O", 0.6913, 0.1284, 0.7687], ["O", 0.2316, 0.6044, 0.5855], ["O", 0.1964, 0.5174, 0.9815], ["Nb", 0.1186, 0.9384, 0.1992], ["Al", 0.68, 0.9581, 0.3948], ["O", 0.4527, 0.4893, 0.7408], ["O", 0.5179, 0.4955, 0.9833], ["Al", 0.2435, 0.0179, 0.4248], ["O", 0.3733, 0.9912, 0.4847], ["O", 0.9971, 0.8437, 0.1968]]}, "structure_after_r2scan": {"lattice_angstrom": [[11.721, -0.303, 0.158], [-0.303, 11.701, -0.104], [0.158, -0.104, 11.17]], "sites_fractional": [["O", 0.5728, 0.3216, 0.6505], ["O", 0.7276, 0.3028, 0.4008], ["O", 0.4726, 0.0941, 0.8907], ["Al", 0.1245, 0.9399, 0.6124], ["O", 0.8944, 0.5739, 0.9823], ["Nb", 0.6333, 0.0011, 0.1461], ["Al", 0.4786, 0.4103, 0.8622], ["O", 0.7683, 0.9805, 0.5663], ["Nb", 0.7663, 0.3249, 0.2256], ["O", 0.3254, 0.7305, 0.3935], ["O", 0.2582, 0.3206, 0.5793], ["O", 0.283, 0.5078, 0.3714], ["O", 0.3308, 0.9307, 0.782], ["O", 0.5272, 0.7614, 0.8187], ["O", 0.0107, 0.3541, 0.9679], ["Nb", 0.8105, 0.643, 0.6487], ["Al", 0.48, 0.0172, 0.5702], ["Nb", 0.4976, 0.9085, 0.8586], ["O", 0.1167, 0.9501, 0.7737], ["Nb", 0.2107, 0.2154, 0.2426], ["O", 0.1788, 0.3001, 0.1123], ["Al", 0.4184, 0.2914, 0.6231], ["Al", 0.602, 0.17, 0.9204], ["Al", 0.585, 0.7146, 0.2243], ["O", 0.1522, 0.903, 0.3722], ["O", 0.992, 0.9415, 0.5659], ["O", 0.8143, 0.9016, 0.3606], ["O", 0.246, 0.7084, 0.7979], ["Al", 0.4576, 0.7946, 0.4634], ["O", 0.8175, 0.9903, 0.1232], ["O", 0.2576, 0.0589, 0.2671], ["O", 0.0841, 0.6701, 0.3702], ["Al", 0.8317, 0.8578, 0.1974], ["O", 0.8061, 0.392, 0.8018], ["O", 0.7931, 0.4415, 0.1223], ["O", 0.3652, 0.8475, 0.9759], ["Nb", 0.1987, 0.451, 0.4952], ["O", 0.5677, 0.9, 0.4769], ["Al", 0.1262, 0.4209, 0.0529], ["O", 0.0431, 0.4664, 0.4622], ["O", 0.6573, 0.6464, 0.6453], ["Al", 0.2792, 0.7064, 0.6439], ["O", 0.8695, 0.624, 0.2581], ["O", 0.6734, 0.8353, 0.199], ["O", 0.4845, 0.3018, 0.4591], ["Nb", 0.9945, 0.5501, 0.3089], ["Al", 0.9274, 0.0987, 0.1077], ["Al", 0.518, 0.6517, 0.7101], ["Al", 0.3835, 0.8296, 0.1316], ["O", 0.0334, 0.533, 0.7814], ["O", 0.6099, 0.9353, 0.9646], ["O", 0.6495, 0.5992, 0.1459], ["Nb", 0.0965, 0.0999, 0.8511], ["O", 0.4023, 0.1351, 0.6454], ["Al", 0.8018, 0.6011, 0.1176], ["Al", 0.6822, 0.0564, 0.6643], ["O", 0.1534, 0.9524, 0.0072], ["O", 0.3854, 0.3062, 0.7856], ["O", 0.6592, 0.0609, 0.2991], ["O", 0.0705, 0.7415, 0.9196], ["O", 0.2399, 0.8276, 0.1724], ["O", 0.465, 0.4893, 0.2649], ["O", 0.8592, 0.2171, 0.1676], ["O", 0.4392, 0.701, 0.1742], ["Al", 0.1406, 0.6142, 0.8653], ["Al", 0.3709, 0.1563, 0.8052], ["O", 0.5991, 0.3155, 0.8807], ["O", 0.4807, 0.9428, 0.1704], ["O", 0.8905, 0.4021, 0.3298], ["O", 0.5299, 0.6889, 0.3719], ["O", 0.9728, 0.1087, 0.9565], ["Nb", 0.9313, 0.4497, 0.8796], ["O", 0.3607, 0.2644, 0.2513], ["Al", 0.8728, 0.8905, 0.5039], ["O", 0.9909, 0.2601, 0.5347], ["Nb", 0.8763, 0.3533, 0.5016], ["O", 0.0862, 0.1816, 0.7155], ["O", 0.5551, 0.9701, 0.7025], ["Nb", 0.2234, 0.8614, 0.8878], ["O", 0.6079, 0.1104, 0.5342], ["O", 0.5989, 0.3444, 0.2107], ["O", 0.1891, 0.8048, 0.5785], ["O", 0.8389, 0.7517, 0.0698], ["Al", 0.133, 0.2079, 0.5589], ["O", 0.1579, 0.2648, 0.391], ["O", 0.1873, 0.0688, 0.5367], ["Al", 0.4733, 0.3456, 0.3108], ["O", 0.0694, 0.4967, 0.1789], ["Al", 0.6253, 0.262, 0.5143], ["O", 0.242, 0.1424, 0.8909], ["O", 0.6426, 0.142, 0.0653], ["O", 0.7678, 0.2703, 0.6039], ["O", 0.0611, 0.0914, 0.1858], ["O", 0.8566, 0.7064, 0.7956], ["Al", 0.5516, 0.475, 0.1318], ["Al", 0.9196, 0.722, 0.9385], ["Al", 0.6901, 0.3006, 0.7482], ["Al", 0.3963, 0.6156, 0.3125], ["O", 0.8498, 0.4963, 0.5813], ["Al", 0.1848, 0.7687, 0.4199], ["O", 0.426, 0.7219, 0.607], ["O", 0.8597, 0.7424, 0.5356], ["O", 0.6971, 0.1476, 0.7894], ["O", 0.2265, 0.5688, 0.6018], ["O", 0.1891, 0.5235, 0.9649], ["Nb", 0.1271, 0.9358, 0.1925], ["Al", 0.6889, 0.9764, 0.4234], ["O", 0.4769, 0.5204, 0.7599], ["O", 0.4735, 0.4547, 0.0094], ["Al", 0.2607, 0.0062, 0.4138], ["O", 0.3725, 0.9453, 0.4821], ["O", 0.9898, 0.8614, 0.1997]]}, "run_times": ["r²SCAN and HSE06 on the channel's crystal in our DFT code (8 atoms): 8 s on 16 vCPUs (Intel Xeon).", "melt and quench of the insulator on the channel with PET-MAD, 10 runs (292 atoms): 1,236 to 1,705 s each on 16 vCPUs (AMD EPYC, Intel Xeon).", "r²SCAN relaxation of the stack in our DFT code, 10 runs (388 atoms): 157 to 416 s each on 16 vCPUs (AMD EPYC, Intel Xeon).", "melt, quench and vibrations of the glass with PET-MAD, on its energy's gradient, 6 runs (112 atoms): 5,863 to 6,122 s each on 4 vCPUs (AMD EPYC).", "r²SCAN relaxation of the glass in our DFT code, 6 runs (112 atoms): 132 to 457 s each on 16 vCPUs (AMD EPYC).", "levels of the glass in our DFT code, once with HSE06 and twice with dielectric-dependent PBE0, 6 runs (112 atoms): 163 to 801 s each on 16 vCPUs (AMD EPYC, Intel Xeon)."]}